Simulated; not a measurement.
{"material": "amorphous Ge₀.₈Si₀.₂O₂ on GaN", "family": "amorphous insulators on GaN and silicon carbide", "design": {"channel": "GaN", "host": "Ge", "guest": "Si", "share": 0.2, "nitrogen": 0}, "what": "one periodic stack of amorphous Ge₀.₈Si₀.₂O₂ and GaN(0001), with two interfaces", "formula": "Ga120Ge32H18N120O89Si8", "method": "Quenched from the melt with the learned potential PET-MAD, and partly relaxed in r²SCAN with the channel's inner planes held. The barriers use this stack's line-up, HSE06 edges for the channel, and dielectric-dependent PBE0 edges for the vibrating glass. The channel is two mirrored halves, whose backs are capped with hydrogen and face each other across a gap.", "check_against_measurements": {"summary": "Barriers for holes were compared with 18 photoemission values from three groups, mostly of simple oxides on GaN. A change of insulator within one group's values was 0.63 eV off, against 1.03 eV for predicting no change, but among the metal oxides alone it was hardly better than predicting no change. Barriers for electrons failed the same check (1.6 eV off, no better than no change), and oxynitrides, the interface's own dipole and the other properties are unchecked.", "properties": {"barrier for holes": {"bar": "missed, with an error in a change of 0.63 eV, where 0.5 was allowed and predicting no change gives 1.03", "least_change_taken_as_resolved": "0.65 eV"}}, "failed": {"barrier for electrons": "an error in a change of 1.63 eV, against a bar of 0.50 and 1.60 for predicting no change"}}, "known_limit": "Against 12 measured cases on GaN and SiC, ten of this method's conduction edges were within about 0.8 eV, as often high as low. MgO's was about 3 eV too low, and that of an oxide of Al and Ti 1.5 eV too high. So a change in the barrier for electrons between insulators was no better than predicting none.", "caveats": ["By our own rule, a cell is partly crystallised if its cations' strongest Bragg peak is over half a perfect crystal's. Glassy ones have 0.15 to 0.4 of it, and some lie between.", "The hybrid's gaps of these glasses can miss those of real films by about 2 eV either way. Silica's is 9.9 eV against a measured 8.9 (Afanas'ev and Stesmans, 2000), and MgO's barriers on GaN are 2.3 eV for holes and 0.1 for electrons, against a measured 1.2 and 2.8 (Supardan and colleagues, 2019)."], "quench_ps": 13.8, "partly_crystallised": false, "strongest_bragg_peak_of_the_cations": 0.21, "barriers_ev": {"electrons": 2.331, "holes": 1.651}, "r2scan_gap_at_one_k_point_ev": 1.475, "largest_force_left_ev_angstrom": 0.053, "structure_from_learned_potential": {"lattice_angstrom": [[9.567, 5.524, 0.0], [-9.567, 5.524, 0.0], [0.0, 0.0, 49.278]], "sites_fractional": [["Ga", 0.0068, 0.5065, 0.5694], ["Ga", 0.1709, 0.8386, 0.5699], ["Ga", 0.0031, 0.0017, 0.5701], ["Ga", 0.1664, 0.3359, 0.5686], ["Ga", 0.3354, 0.6708, 0.5696], ["Ga", 0.3394, 0.1749, 0.5672], ["Ga", 0.5027, 0.5065, 0.5673], ["Ga", 0.6692, 0.8366, 0.569], ["Ga", 0.5061, 0.0047, 0.5714], ["Ga", 0.676, 0.3343, 0.5683], ["Ga", 0.8292, 0.6611, 0.5705], ["Ga", 0.8404, 0.1702, 0.5683], ["N", 0.1725, 0.6741, 0.5564], ["N", 0.3409, 0.0073, 0.5566], ["N", 0.1695, 0.1697, 0.5559], ["N", 0.3338, 0.5025, 0.5557], ["N", 0.5025, 0.8385, 0.5566], ["N", 0.5091, 0.3403, 0.5571], ["N", 0.6692, 0.6698, 0.5556], ["N", 0.8381, 0.0013, 0.5566], ["N", 0.6707, 0.1675, 0.5559], ["N", 0.8378, 0.5015, 0.556], ["N", 0.9978, 0.8304, 0.5577], ["N", 0.0027, 0.3393, 0.5556], ["Ga", 0.1679, 0.668, 0.5169], ["Ga", 0.3347, 0.0003, 0.517], ["Ga", 0.1664, 0.1671, 0.5165], ["Ga", 0.3328, 0.5007, 0.5165], ["Ga", 0.5005, 0.8344, 0.5171], ["Ga", 0.5016, 0.3345, 0.5165], ["Ga", 0.6677, 0.6677, 0.5165], ["Ga", 0.8342, 0.0001, 0.5169], ["Ga", 0.6662, 0.1657, 0.5167], ["Ga", 0.8343, 0.5005, 0.5167], ["Ga", 0.9994, 0.8325, 0.5176], ["Ga", 1.0, 0.3346, 0.5164], ["N", 0.0, 0.5, 0.5037], ["N", 0.1667, 0.8333, 0.5037], ["N", 0.0, 0.0, 0.5037], ["N", 0.1667, 0.3333, 0.5037], ["N", 0.3333, 0.6667, 0.5037], ["N", 0.3333, 0.1667, 0.5037], ["N", 0.5, 0.5, 0.5037], ["N", 0.6667, 0.8333, 0.5037], ["N", 0.5, 0.0, 0.5037], ["N", 0.6667, 0.3333, 0.5037], ["N", 0.8333, 0.6667, 0.5037], ["N", 0.8333, 0.1667, 0.5037], ["Ga", 0.0, 0.5, 0.464], ["Ga", 0.1667, 0.8333, 0.464], ["Ga", 0.0, 0.0, 0.464], ["Ga", 0.1667, 0.3333, 0.464], ["Ga", 0.3333, 0.6667, 0.464], ["Ga", 0.3333, 0.1667, 0.464], ["Ga", 0.5, 0.5, 0.464], ["Ga", 0.6667, 0.8333, 0.464], ["Ga", 0.5, 0.0, 0.464], ["Ga", 0.6667, 0.3333, 0.464], ["Ga", 0.8333, 0.6667, 0.464], ["Ga", 0.8333, 0.1667, 0.464], ["N", 0.1667, 0.6667, 0.451], ["N", 0.3333, 1.0, 0.451], ["N", 0.1667, 0.1667, 0.451], ["N", 0.3333, 0.5, 0.451], ["N", 0.5, 0.8333, 0.451], ["N", 0.5, 0.3333, 0.451], ["N", 0.6667, 0.6667, 0.451], ["N", 0.8333, 1.0, 0.451], ["N", 0.6667, 0.1667, 0.451], ["N", 0.8333, 0.5, 0.451], ["N", 0.0, 0.8333, 0.451], ["N", 1.0, 0.3333, 0.451], ["Ga", 0.1667, 0.6667, 0.4113], ["Ga", 0.3333, 1.0, 0.4113], ["Ga", 0.1667, 0.1667, 0.4113], ["Ga", 0.3333, 0.5, 0.4113], ["Ga", 0.5, 0.8333, 0.4113], ["Ga", 0.5, 0.3333, 0.4113], ["Ga", 0.6667, 0.6667, 0.4113], ["Ga", 0.8333, 1.0, 0.4113], ["Ga", 0.6667, 0.1667, 0.4113], ["Ga", 0.8333, 0.5, 0.4113], ["Ga", 0.0, 0.8333, 0.4113], ["Ga", 1.0, 0.3333, 0.4113], ["N", 0.0, 0.5, 0.3983], ["N", 0.1667, 0.8333, 0.3983], ["N", 0.0, 0.0, 0.3983], ["N", 0.1667, 0.3333, 0.3983], ["N", 0.3333, 0.6667, 0.3983], ["N", 0.3333, 0.1667, 0.3983], ["N", 0.5, 0.5, 0.3983], ["N", 0.6667, 0.8333, 0.3983], ["N", 0.5, 0.0, 0.3983], ["N", 0.6667, 0.3333, 0.3983], ["N", 0.8333, 0.6667, 0.3983], ["N", 0.8333, 0.1667, 0.3983], ["Ga", 0.0, 0.5, 0.3586], ["Ga", 0.1667, 0.8333, 0.3586], ["Ga", 0.0, 0.0, 0.3586], ["Ga", 0.1667, 0.3333, 0.3586], ["Ga", 0.3333, 0.6667, 0.3586], ["Ga", 0.3333, 0.1667, 0.3586], ["Ga", 0.5, 0.5, 0.3586], ["Ga", 0.6667, 0.8333, 0.3586], ["Ga", 0.5, 0.0, 0.3586], ["Ga", 0.6667, 0.3333, 0.3586], ["Ga", 0.8333, 0.6667, 0.3586], ["Ga", 0.8333, 0.1667, 0.3586], ["N", 0.1667, 0.6667, 0.3456], ["N", 0.3333, 1.0, 0.3456], ["N", 0.1667, 0.1667, 0.3456], ["N", 0.3333, 0.5, 0.3456], ["N", 0.5, 0.8333, 0.3456], ["N", 0.5, 0.3333, 0.3456], ["N", 0.6667, 0.6667, 0.3456], ["N", 0.8333, 1.0, 0.3456], ["N", 0.6667, 0.1667, 0.3456], ["N", 0.8333, 0.5, 0.3456], ["N", 0.0, 0.8333, 0.3456], ["N", 1.0, 0.3333, 0.3456], ["H", 0.3333, 1.0, 0.3249], ["H", 0.1667, 0.1667, 0.3249], ["H", 0.3333, 0.5, 0.3249], ["H", 0.5, 0.8333, 0.3249], ["H", 0.6667, 0.6667, 0.3249], ["H", 0.6667, 0.1667, 0.3249], ["H", 0.8333, 0.5, 0.3249], ["H", 0.0, 0.8333, 0.3249], ["H", 1.0, 0.3333, 0.3249], ["Ga", 0.0075, 0.4998, 0.9998], ["Ga", 0.1699, 0.8381, 0.9991], ["Ga", 0.9984, 0.001, 0.0012], ["Ga", 0.166, 0.3319, 0.0021], ["Ga", 0.3354, 0.6682, 0.0015], ["Ga", 0.3322, 0.1676, 0.0012], ["Ga", 0.5046, 0.502, 0.0019], ["Ga", 0.6649, 0.8328, 0.0009], ["Ga", 0.5004, 0.0059, 0.001], ["Ga", 0.6704, 0.3335, 0.9992], ["Ga", 0.8379, 0.6687, 0.0012], ["Ga", 0.8306, 0.1645, 0.9996], ["N", 0.1702, 0.6713, 0.0128], ["N", 0.3321, 0.0034, 0.014], ["N", 0.1679, 0.1682, 0.0139], ["N", 0.3348, 0.5001, 0.0132], ["N", 0.4981, 0.836, 0.0133], ["N", 0.5004, 0.3334, 0.0126], ["N", 0.6692, 0.6681, 0.0141], ["N", 0.83, 0.9986, 0.0131], ["N", 0.6678, 0.1696, 0.0137], ["N", 0.8401, 0.5, 0.0126], ["N", 0.003, 0.8363, 0.0129], ["N", 0.9996, 0.3299, 0.0133], ["Ga", 0.1669, 0.6677, 0.0526], ["Ga", 0.333, 0.0, 0.053], ["Ga", 0.1671, 0.1667, 0.0534], ["Ga", 0.3336, 0.5, 0.0532], ["Ga", 0.4998, 0.8341, 0.0529], ["Ga", 0.5005, 0.3329, 0.0527], ["Ga", 0.6676, 0.6674, 0.0533], ["Ga", 0.8327, 0.0002, 0.0527], ["Ga", 0.6671, 0.1675, 0.0527], ["Ga", 0.8342, 0.4995, 0.0523], ["Ga", 0.001, 0.8338, 0.0526], ["Ga", 0.9991, 0.3326, 0.0528], ["N", 0.0, 0.5, 0.0657], ["N", 0.1667, 0.8333, 0.0657], ["N", 0.0, 0.0, 0.0657], ["N", 0.1667, 0.3333, 0.0657], ["N", 0.3333, 0.6667, 0.0657], ["N", 0.3333, 0.1667, 0.0657], ["N", 0.5, 0.5, 0.0657], ["N", 0.6667, 0.8333, 0.0657], ["N", 0.5, 0.0, 0.0657], ["N", 0.6667, 0.3333, 0.0657], ["N", 0.8333, 0.6667, 0.0657], ["N", 0.8333, 0.1667, 0.0657], ["Ga", 0.0, 0.5, 0.1054], ["Ga", 0.1667, 0.8333, 0.1054], ["Ga", 0.0, 0.0, 0.1054], ["Ga", 0.1667, 0.3333, 0.1054], ["Ga", 0.3333, 0.6667, 0.1054], ["Ga", 0.3333, 0.1667, 0.1054], ["Ga", 0.5, 0.5, 0.1054], ["Ga", 0.6667, 0.8333, 0.1054], ["Ga", 0.5, 0.0, 0.1054], ["Ga", 0.6667, 0.3333, 0.1054], ["Ga", 0.8333, 0.6667, 0.1054], ["Ga", 0.8333, 0.1667, 0.1054], ["N", 0.1667, 0.6667, 0.1184], ["N", 0.3333, 1.0, 0.1184], ["N", 0.1667, 0.1667, 0.1184], ["N", 0.3333, 0.5, 0.1184], ["N", 0.5, 0.8333, 0.1184], ["N", 0.5, 0.3333, 0.1184], ["N", 0.6667, 0.6667, 0.1184], ["N", 0.8333, 1.0, 0.1184], ["N", 0.6667, 0.1667, 0.1184], ["N", 0.8333, 0.5, 0.1184], ["N", 0.0, 0.8333, 0.1184], ["N", 1.0, 0.3333, 0.1184], ["Ga", 0.1667, 0.6667, 0.1581], ["Ga", 0.3333, 1.0, 0.1581], ["Ga", 0.1667, 0.1667, 0.1581], ["Ga", 0.3333, 0.5, 0.1581], ["Ga", 0.5, 0.8333, 0.1581], ["Ga", 0.5, 0.3333, 0.1581], ["Ga", 0.6667, 0.6667, 0.1581], ["Ga", 0.8333, 1.0, 0.1581], ["Ga", 0.6667, 0.1667, 0.1581], ["Ga", 0.8333, 0.5, 0.1581], ["Ga", 0.0, 0.8333, 0.1581], ["Ga", 1.0, 0.3333, 0.1581], ["N", 0.0, 0.5, 0.1711], ["N", 0.1667, 0.8333, 0.1711], ["N", 0.0, 0.0, 0.1711], ["N", 0.1667, 0.3333, 0.1711], ["N", 0.3333, 0.6667, 0.1711], ["N", 0.3333, 0.1667, 0.1711], ["N", 0.5, 0.5, 0.1711], ["N", 0.6667, 0.8333, 0.1711], ["N", 0.5, 0.0, 0.1711], ["N", 0.6667, 0.3333, 0.1711], ["N", 0.8333, 0.6667, 0.1711], ["N", 0.8333, 0.1667, 0.1711], ["Ga", 0.0, 0.5, 0.2108], ["Ga", 0.1667, 0.8333, 0.2108], ["Ga", 0.0, 0.0, 0.2108], ["Ga", 0.1667, 0.3333, 0.2108], ["Ga", 0.3333, 0.6667, 0.2108], ["Ga", 0.3333, 0.1667, 0.2108], ["Ga", 0.5, 0.5, 0.2108], ["Ga", 0.6667, 0.8333, 0.2108], ["Ga", 0.5, 0.0, 0.2108], ["Ga", 0.6667, 0.3333, 0.2108], ["Ga", 0.8333, 0.6667, 0.2108], ["Ga", 0.8333, 0.1667, 0.2108], ["N", 0.1667, 0.6667, 0.2238], ["N", 0.3333, 1.0, 0.2238], ["N", 0.1667, 0.1667, 0.2238], ["N", 0.3333, 0.5, 0.2238], ["N", 0.5, 0.8333, 0.2238], ["N", 0.5, 0.3333, 0.2238], ["N", 0.6667, 0.6667, 0.2238], ["N", 0.8333, 1.0, 0.2238], ["N", 0.6667, 0.1667, 0.2238], ["N", 0.8333, 0.5, 0.2238], ["N", 0.0, 0.8333, 0.2238], ["N", 1.0, 0.3333, 0.2238], ["H", 0.3333, 1.0, 0.2445], ["H", 0.1667, 0.1667, 0.2445], ["H", 0.3333, 0.5, 0.2445], ["H", 0.5, 0.8333, 0.2445], ["H", 0.6667, 0.6667, 0.2445], ["H", 0.6667, 0.1667, 0.2445], ["H", 0.8333, 0.5, 0.2445], ["H", 0.0, 0.8333, 0.2445], ["H", 1.0, 0.3333, 0.2445], ["O", 0.5661, 0.3925, 0.6439], ["O", 0.1392, 0.6899, 0.7867], ["O", 0.7018, 0.321, 0.6074], ["O", 0.6637, 0.1614, 0.9148], ["Ge", 0.3381, 0.0078, 0.949], ["O", 0.0876, 0.4533, 0.6531], ["O", 0.7628, 0.9232, 0.8426], ["O", 0.265, 0.2187, 0.6952], ["O", 0.0136, 0.1763, 0.6561], ["O", 0.8326, 0.6658, 0.9643], ["O", 0.3033, 0.961, 0.8466], ["Si", 0.3272, 0.3653, 0.8653], ["Ge", 0.4471, 0.5539, 0.7617], ["O", 0.0152, 0.0685, 0.8226], ["Ge", 0.8375, 0.2248, 0.7859], ["O", 0.2043, 0.8894, 0.6058], ["Ge", 0.8005, 0.1545, 0.9299], ["Si", 0.3423, 0.5689, 0.8226], ["O", 0.2433, 0.9413, 0.6982], ["Ge", 0.6943, 0.5201, 0.9501], ["O", 0.8569, 0.6176, 0.7767], ["Ge", 0.7316, 0.4717, 0.6276], ["O", 0.3763, 0.9372, 0.7854], ["O", 0.2975, 0.1516, 0.961], ["Ge", 0.3948, 0.8586, 0.849], ["O", 0.1526, 0.3359, 0.7301], ["O", 0.0775, 0.5037, 0.9656], ["O", 0.3487, 0.6734, 0.607], ["O", 0.9359, 0.1419, 0.869], ["O", 0.5484, 0.9998, 0.8311], ["O", 0.75, 0.9398, 0.6611], ["O", 0.9276, 0.4032, 0.7787], ["O", 0.336, 0.1989, 0.6067], ["O", 0.5721, 0.8011, 0.7053], ["O", 0.3635, 0.0323, 0.9149], ["O", 0.19, 0.3387, 0.9612], ["O", 0.7629, 0.6045, 0.6055], ["Ge", 0.147, 0.161, 0.9478], ["Si", 0.1926, 0.4882, 0.9496], ["O", 0.3511, 0.619, 0.9615], ["O", 0.3588, 0.1431, 0.7369], ["Ge", 0.1705, 0.0505, 0.6841], ["O", 0.4211, 0.7333, 0.8295], ["O", 0.3705, 0.5237, 0.7932], ["Ge", 0.809, 0.8072, 0.8575], ["O", 0.8597, 0.1873, 0.8198], ["O", 0.9097, 0.7802, 0.8339], ["O", 0.7444, 0.1816, 0.6559], ["Ge", 0.1585, 0.7511, 0.689], ["Si", 0.7938, 0.7134, 0.7655], ["O", 0.9925, 0.9342, 0.6871], ["O", 0.9699, 0.286, 0.9192], ["O", 0.6601, 0.3621, 0.9629], ["O", 0.1425, 0.7283, 0.6542], ["O", 0.0022, 0.0454, 0.9655], ["Ge", 0.401, 0.1425, 0.8462], ["Ge", 0.0945, 0.5708, 0.8462], ["Ge", 0.126, 0.3314, 0.6389], ["Ge", 0.5139, 0.0688, 0.8948], ["Ge", 0.9634, 0.5628, 0.7922], ["Ge", 0.4988, 0.6813, 0.6191], ["O", 0.6538, 0.8093, 0.6057], ["O", 0.9521, 0.5549, 0.8276], ["O", 0.5272, 0.1969, 0.8724], ["Ge", 0.6997, 0.1593, 0.6211], ["O", 0.2933, 0.3628, 0.6497], ["O", 0.1929, 0.8616, 0.9622], ["O", 0.2244, 0.7183, 0.8619], ["Ge", 0.0332, 0.5632, 0.6391], ["O", 0.5075, 0.6692, 0.6541], ["O", 0.659, 0.1531, 0.7801], ["O", 0.5387, 0.0325, 0.6087], ["O", 0.1176, 0.1332, 0.9135], ["Ge", 0.4233, 0.7807, 0.7214], ["Ge", 0.8932, 0.7671, 0.7021], ["Ge", 0.5196, 0.0729, 0.8026], ["O", 0.8613, 0.5084, 0.6514], ["O", 0.8459, 0.7697, 0.735], ["Ge", 0.9825, 0.91, 0.8085], ["O", 0.1943, 0.869, 0.7478], ["Si", 0.3224, 0.9885, 0.7303], ["O", 0.4079, 0.3994, 0.7448], ["O", 0.62, 0.8073, 0.9648], ["O", 0.4797, 0.2005, 0.8143], ["O", 0.0165, 0.5621, 0.6046], ["Ge", 0.8479, 0.1146, 0.6709], ["O", 0.0342, 0.0181, 0.6071], ["O", 0.4896, 0.0402, 0.9653], ["O", 0.7402, 0.6933, 0.6826], ["O", 0.5294, 0.665, 0.918], ["O", 0.3943, 0.4909, 0.8439], ["O", 0.4458, 0.9485, 0.7276], ["O", 0.2102, 0.5127, 0.9179], ["O", 0.1727, 0.4978, 0.826], ["Si", 0.2103, 0.8552, 0.7804], ["O", 0.8114, 0.0083, 0.9194], ["Ge", 0.0824, 0.397, 0.8941], ["O", 0.808, 0.1825, 0.9641], ["Ge", 0.6446, 0.7784, 0.6758], ["O", 0.696, 0.5359, 0.9155], ["O", 0.8546, 0.855, 0.7836], ["Ge", 0.5817, 0.5696, 0.8967], ["O", 0.4033, 0.6774, 0.7492], ["O", 0.1488, 0.3444, 0.6047], ["O", 0.0019, 0.4618, 0.8741], ["O", 0.1816, 0.3459, 0.876], ["O", 0.9188, 0.8855, 0.8859], ["Ge", 0.2619, 0.2463, 0.7314], ["Ge", 0.4112, 0.3571, 0.6278], ["O", 0.8444, 0.1721, 0.6052], ["Si", 0.8911, 0.0837, 0.8376], ["O", 0.6608, 0.6549, 0.8672], ["Ge", 0.9938, 0.1793, 0.7331], ["O", 0.8698, 0.1351, 0.7061], ["O", 0.8956, 0.1466, 0.7627], ["O", 0.6268, 0.6313, 0.7665], ["O", 0.1378, 0.9286, 0.7969], ["O", 0.9905, 0.6809, 0.7024], ["O", 0.4346, 0.41, 0.8911], ["O", 0.2319, 0.0556, 0.6518], ["O", 0.4728, 0.5072, 0.6058], ["O", 0.09, 0.0886, 0.7379], ["Ge", 0.9487, 0.0473, 0.8969], ["O", 0.2985, 0.2177, 0.8534], ["Ge", 0.1831, 0.0218, 0.6184], ["Si", 0.5153, 0.6659, 0.95], ["O", 0.2659, 0.6955, 0.7025], ["O", 0.4836, 0.9102, 0.8816], ["O", 0.5343, 0.533, 0.9626]]}, "structure_after_r2scan": {"lattice_angstrom": [[9.567, 5.524, 0.0], [-9.567, 5.524, 0.0], [0.0, 0.0, 49.278]], "sites_fractional": [["Ga", 0.0051, 0.5054, 0.5692], ["Ga", 0.1693, 0.8364, 0.5699], ["Ga", 0.0012, 0.9993, 0.5699], ["Ga", 0.1651, 0.3339, 0.5689], ["Ga", 0.3339, 0.6688, 0.5692], ["Ga", 0.3371, 0.172, 0.5677], ["Ga", 0.501, 0.5038, 0.5676], ["Ga", 0.6671, 0.8338, 0.569], ["Ga", 0.5044, 0.0026, 0.571], ["Ga", 0.674, 0.332, 0.5683], ["Ga", 0.8274, 0.6583, 0.5705], ["Ga", 0.8389, 0.1685, 0.5684], ["N", 0.1712, 0.6725, 0.5562], ["N", 0.3394, 0.0057, 0.5566], ["N", 0.1682, 0.1677, 0.5559], ["N", 0.3326, 0.5002, 0.5557], ["N", 0.5012, 0.8367, 0.5563], ["N", 0.5066, 0.3375, 0.5572], ["N", 0.6674, 0.6673, 0.5556], ["N", 0.836, 0.9994, 0.5567], ["N", 0.6696, 0.1661, 0.5557], ["N", 0.8357, 0.499, 0.5559], ["N", 0.9962, 0.8279, 0.5576], ["N", 0.002, 0.3379, 0.5559], ["Ga", 0.1676, 0.6678, 0.5168], ["Ga", 0.3347, 0.0003, 0.517], ["Ga", 0.1664, 0.1667, 0.5166], ["Ga", 0.3326, 0.5002, 0.5165], ["Ga", 0.5, 0.8342, 0.517], ["Ga", 0.5012, 0.334, 0.5167], ["Ga", 0.6675, 0.6673, 0.5165], ["Ga", 0.8337, 0.9996, 0.5169], ["Ga", 0.6665, 0.1659, 0.5166], ["Ga", 0.834, 0.5004, 0.5167], ["Ga", 0.9991, 0.8321, 0.5176], ["Ga", 0.0002, 0.3344, 0.5166], ["N", 0.0, 0.5, 0.5037], ["N", 0.1667, 0.8333, 0.5037], ["N", 0.0, 0.0, 0.5037], ["N", 0.1667, 0.3333, 0.5037], ["N", 0.3333, 0.6667, 0.5037], ["N", 0.3333, 0.1667, 0.5037], ["N", 0.5, 0.5, 0.5037], ["N", 0.6667, 0.8333, 0.5037], ["N", 0.5, 0.0, 0.5037], ["N", 0.6667, 0.3333, 0.5037], ["N", 0.8333, 0.6667, 0.5037], ["N", 0.8333, 0.1667, 0.5037], ["Ga", 0.0, 0.5, 0.464], ["Ga", 0.1667, 0.8333, 0.464], ["Ga", 0.0, 0.0, 0.464], ["Ga", 0.1667, 0.3333, 0.464], ["Ga", 0.3333, 0.6667, 0.464], ["Ga", 0.3333, 0.1667, 0.464], ["Ga", 0.5, 0.5, 0.464], ["Ga", 0.6667, 0.8333, 0.464], ["Ga", 0.5, 0.0, 0.464], ["Ga", 0.6667, 0.3333, 0.464], ["Ga", 0.8333, 0.6667, 0.464], ["Ga", 0.8333, 0.1667, 0.464], ["N", 0.1667, 0.6667, 0.451], ["N", 0.3333, 1.0, 0.451], ["N", 0.1667, 0.1667, 0.451], ["N", 0.3333, 0.5, 0.451], ["N", 0.5, 0.8333, 0.451], ["N", 0.5, 0.3333, 0.451], ["N", 0.6667, 0.6667, 0.451], ["N", 0.8333, 1.0, 0.451], ["N", 0.6667, 0.1667, 0.451], ["N", 0.8333, 0.5, 0.451], ["N", 0.0, 0.8333, 0.451], ["N", 1.0, 0.3333, 0.451], ["Ga", 0.1667, 0.6667, 0.4113], ["Ga", 0.3333, 1.0, 0.4113], ["Ga", 0.1667, 0.1667, 0.4113], ["Ga", 0.3333, 0.5, 0.4113], ["Ga", 0.5, 0.8333, 0.4113], ["Ga", 0.5, 0.3333, 0.4113], ["Ga", 0.6667, 0.6667, 0.4113], ["Ga", 0.8333, 1.0, 0.4113], ["Ga", 0.6667, 0.1667, 0.4113], ["Ga", 0.8333, 0.5, 0.4113], ["Ga", 0.0, 0.8333, 0.4113], ["Ga", 1.0, 0.3333, 0.4113], ["N", 0.0, 0.5, 0.3983], ["N", 0.1667, 0.8333, 0.3983], ["N", 0.0, 0.0, 0.3983], ["N", 0.1667, 0.3333, 0.3983], ["N", 0.3333, 0.6667, 0.3983], ["N", 0.3333, 0.1667, 0.3983], ["N", 0.5, 0.5, 0.3983], ["N", 0.6667, 0.8333, 0.3983], ["N", 0.5, 0.0, 0.3983], ["N", 0.6667, 0.3333, 0.3983], ["N", 0.8333, 0.6667, 0.3983], ["N", 0.8333, 0.1667, 0.3983], ["Ga", 0.0, 0.5, 0.3586], ["Ga", 0.1667, 0.8333, 0.3586], ["Ga", 0.0, 0.0, 0.3586], ["Ga", 0.1667, 0.3333, 0.3586], ["Ga", 0.3333, 0.6667, 0.3586], ["Ga", 0.3333, 0.1667, 0.3586], ["Ga", 0.5, 0.5, 0.3586], ["Ga", 0.6667, 0.8333, 0.3586], ["Ga", 0.5, 0.0, 0.3586], ["Ga", 0.6667, 0.3333, 0.3586], ["Ga", 0.8333, 0.6667, 0.3586], ["Ga", 0.8333, 0.1667, 0.3586], ["N", 0.1667, 0.6667, 0.3456], ["N", 0.3333, 1.0, 0.3456], ["N", 0.1667, 0.1667, 0.3456], ["N", 0.3333, 0.5, 0.3456], ["N", 0.5, 0.8333, 0.3456], ["N", 0.5, 0.3333, 0.3456], ["N", 0.6667, 0.6667, 0.3456], ["N", 0.8333, 1.0, 0.3456], ["N", 0.6667, 0.1667, 0.3456], ["N", 0.8333, 0.5, 0.3456], ["N", 0.0, 0.8333, 0.3456], ["N", 1.0, 0.3333, 0.3456], ["H", 0.3333, 1.0, 0.3249], ["H", 0.1667, 0.1667, 0.3249], ["H", 0.3333, 0.5, 0.3249], ["H", 0.5, 0.8333, 0.3249], ["H", 0.6667, 0.6667, 0.3249], ["H", 0.6667, 0.1667, 0.3249], ["H", 0.8333, 0.5, 0.3249], ["H", 0.0, 0.8333, 0.3249], ["H", 1.0, 0.3333, 0.3249], ["Ga", 0.005, 0.4975, 0.9998], ["Ga", 0.1668, 0.8351, 0.9994], ["Ga", 0.9958, 0.9989, 0.0012], ["Ga", 0.1641, 0.3298, 0.0016], ["Ga", 0.3336, 0.6663, 0.0009], ["Ga", 0.3299, 0.1653, 0.0006], ["Ga", 0.5024, 0.4999, 0.0015], ["Ga", 0.6625, 0.8306, 0.0001], ["Ga", 0.4982, 0.0037, 0.0003], ["Ga", 0.668, 0.3312, 0.999], ["Ga", 0.8349, 0.6661, 0.0003], ["Ga", 0.8276, 0.1617, 0.9991], ["N", 0.1688, 0.6687, 0.0128], ["N", 0.3301, 0.0017, 0.0139], ["N", 0.1663, 0.1668, 0.0137], ["N", 0.3329, 0.4983, 0.0129], ["N", 0.4963, 0.8341, 0.0129], ["N", 0.498, 0.3314, 0.0125], ["N", 0.6671, 0.666, 0.0138], ["N", 0.8272, 0.9959, 0.0131], ["N", 0.665, 0.1673, 0.0136], ["N", 0.838, 0.4983, 0.0124], ["N", 0.9998, 0.8336, 0.0128], ["N", 0.9972, 0.327, 0.0131], ["Ga", 0.1669, 0.6675, 0.0525], ["Ga", 0.3329, 0.0001, 0.0529], ["Ga", 0.167, 0.1667, 0.0532], ["Ga", 0.3334, 0.4999, 0.053], ["Ga", 0.4997, 0.834, 0.0526], ["Ga", 0.5, 0.3326, 0.0525], ["Ga", 0.6674, 0.6673, 0.053], ["Ga", 0.832, 0.9998, 0.0526], ["Ga", 0.6665, 0.1671, 0.0526], ["Ga", 0.834, 0.4995, 0.0522], ["Ga", 0.0002, 0.8332, 0.0525], ["Ga", 0.9987, 0.332, 0.0526], ["N", 0.0, 0.5, 0.0657], ["N", 0.1667, 0.8333, 0.0657], ["N", 0.0, 0.0, 0.0657], ["N", 0.1667, 0.3333, 0.0657], ["N", 0.3333, 0.6667, 0.0657], ["N", 0.3333, 0.1667, 0.0657], ["N", 0.5, 0.5, 0.0657], ["N", 0.6667, 0.8333, 0.0657], ["N", 0.5, 0.0, 0.0657], ["N", 0.6667, 0.3333, 0.0657], ["N", 0.8333, 0.6667, 0.0657], ["N", 0.8333, 0.1667, 0.0657], ["Ga", 0.0, 0.5, 0.1054], ["Ga", 0.1667, 0.8333, 0.1054], ["Ga", 0.0, 0.0, 0.1054], ["Ga", 0.1667, 0.3333, 0.1054], ["Ga", 0.3333, 0.6667, 0.1054], ["Ga", 0.3333, 0.1667, 0.1054], ["Ga", 0.5, 0.5, 0.1054], ["Ga", 0.6667, 0.8333, 0.1054], ["Ga", 0.5, 0.0, 0.1054], ["Ga", 0.6667, 0.3333, 0.1054], ["Ga", 0.8333, 0.6667, 0.1054], ["Ga", 0.8333, 0.1667, 0.1054], ["N", 0.1667, 0.6667, 0.1184], ["N", 0.3333, 1.0, 0.1184], ["N", 0.1667, 0.1667, 0.1184], ["N", 0.3333, 0.5, 0.1184], ["N", 0.5, 0.8333, 0.1184], ["N", 0.5, 0.3333, 0.1184], ["N", 0.6667, 0.6667, 0.1184], ["N", 0.8333, 1.0, 0.1184], ["N", 0.6667, 0.1667, 0.1184], ["N", 0.8333, 0.5, 0.1184], ["N", 0.0, 0.8333, 0.1184], ["N", 1.0, 0.3333, 0.1184], ["Ga", 0.1667, 0.6667, 0.1581], ["Ga", 0.3333, 1.0, 0.1581], ["Ga", 0.1667, 0.1667, 0.1581], ["Ga", 0.3333, 0.5, 0.1581], ["Ga", 0.5, 0.8333, 0.1581], ["Ga", 0.5, 0.3333, 0.1581], ["Ga", 0.6667, 0.6667, 0.1581], ["Ga", 0.8333, 1.0, 0.1581], ["Ga", 0.6667, 0.1667, 0.1581], ["Ga", 0.8333, 0.5, 0.1581], ["Ga", 0.0, 0.8333, 0.1581], ["Ga", 1.0, 0.3333, 0.1581], ["N", 0.0, 0.5, 0.1711], ["N", 0.1667, 0.8333, 0.1711], ["N", 0.0, 0.0, 0.1711], ["N", 0.1667, 0.3333, 0.1711], ["N", 0.3333, 0.6667, 0.1711], ["N", 0.3333, 0.1667, 0.1711], ["N", 0.5, 0.5, 0.1711], ["N", 0.6667, 0.8333, 0.1711], ["N", 0.5, 0.0, 0.1711], ["N", 0.6667, 0.3333, 0.1711], ["N", 0.8333, 0.6667, 0.1711], ["N", 0.8333, 0.1667, 0.1711], ["Ga", 0.0, 0.5, 0.2108], ["Ga", 0.1667, 0.8333, 0.2108], ["Ga", 0.0, 0.0, 0.2108], ["Ga", 0.1667, 0.3333, 0.2108], ["Ga", 0.3333, 0.6667, 0.2108], ["Ga", 0.3333, 0.1667, 0.2108], ["Ga", 0.5, 0.5, 0.2108], ["Ga", 0.6667, 0.8333, 0.2108], ["Ga", 0.5, 0.0, 0.2108], ["Ga", 0.6667, 0.3333, 0.2108], ["Ga", 0.8333, 0.6667, 0.2108], ["Ga", 0.8333, 0.1667, 0.2108], ["N", 0.1667, 0.6667, 0.2238], ["N", 0.3333, 1.0, 0.2238], ["N", 0.1667, 0.1667, 0.2238], ["N", 0.3333, 0.5, 0.2238], ["N", 0.5, 0.8333, 0.2238], ["N", 0.5, 0.3333, 0.2238], ["N", 0.6667, 0.6667, 0.2238], ["N", 0.8333, 1.0, 0.2238], ["N", 0.6667, 0.1667, 0.2238], ["N", 0.8333, 0.5, 0.2238], ["N", 0.0, 0.8333, 0.2238], ["N", 1.0, 0.3333, 0.2238], ["H", 0.3333, 1.0, 0.2445], ["H", 0.1667, 0.1667, 0.2445], ["H", 0.3333, 0.5, 0.2445], ["H", 0.5, 0.8333, 0.2445], ["H", 0.6667, 0.6667, 0.2445], ["H", 0.6667, 0.1667, 0.2445], ["H", 0.8333, 0.5, 0.2445], ["H", 0.0, 0.8333, 0.2445], ["H", 1.0, 0.3333, 0.2445], ["O", 0.5583, 0.3865, 0.644], ["O", 0.1077, 0.6767, 0.7884], ["O", 0.6946, 0.3148, 0.6072], ["O", 0.6476, 0.1401, 0.9137], ["Ge", 0.3265, 0.9965, 0.9487], ["O", 0.0825, 0.4483, 0.652], ["O", 0.7467, 0.9073, 0.8432], ["O", 0.2441, 0.2068, 0.6962], ["O", 0.0037, 0.1682, 0.6565], ["O", 0.8249, 0.6578, 0.9635], ["O", 0.2766, 0.9421, 0.847], ["Si", 0.3076, 0.3512, 0.8651], ["Ge", 0.422, 0.5384, 0.7616], ["O", 0.9952, 0.0601, 0.8218], ["Ge", 0.8125, 0.2097, 0.7869], ["O", 0.2018, 0.8876, 0.6057], ["Ge", 0.7851, 0.1379, 0.9297], ["Si", 0.3118, 0.5484, 0.8222], ["O", 0.224, 0.9299, 0.6986], ["Ge", 0.6868, 0.511, 0.9494], ["O", 0.8255, 0.5996, 0.778], ["Ge", 0.7227, 0.4647, 0.6277], ["O", 0.3517, 0.9186, 0.7852], ["O", 0.2901, 0.1439, 0.9607], ["Ge", 0.3655, 0.8374, 0.8491], ["O", 0.1331, 0.3238, 0.7313], ["O", 0.072, 0.4979, 0.9657], ["O", 0.3429, 0.668, 0.6065], ["O", 0.9199, 0.1266, 0.8695], ["O", 0.5209, 0.9776, 0.8313], ["O", 0.7388, 0.9317, 0.6609], ["O", 0.8975, 0.388, 0.7793], ["O", 0.3309, 0.1931, 0.6072], ["O", 0.5561, 0.7988, 0.7047], ["O", 0.3467, 0.0174, 0.9146], ["O", 0.1853, 0.3338, 0.9607], ["O", 0.7558, 0.5962, 0.605], ["Ge", 0.1399, 0.1543, 0.9474], ["Si", 0.186, 0.4826, 0.9492], ["O", 0.3455, 0.6131, 0.9608], ["O", 0.3333, 0.1259, 0.7379], ["Ge", 0.1514, 0.0397, 0.6846], ["O", 0.3879, 0.7127, 0.8288], ["O", 0.3382, 0.5053, 0.7925], ["Ge", 0.7983, 0.7937, 0.8573], ["O", 0.833, 0.1707, 0.8209], ["O", 0.9021, 0.7736, 0.8334], ["O", 0.7369, 0.1749, 0.6559], ["Ge", 0.141, 0.7416, 0.6891], ["Si", 0.7684, 0.6994, 0.7662], ["O", 0.9739, 0.9215, 0.6875], ["O", 0.9551, 0.273, 0.9202], ["O", 0.6549, 0.3543, 0.9627], ["O", 0.128, 0.7225, 0.654], ["O", 0.9962, 0.0421, 0.9657], ["Ge", 0.3756, 0.1236, 0.8465], ["Ge", 0.0657, 0.5497, 0.8467], ["Ge", 0.1189, 0.3227, 0.6393], ["Ge", 0.4953, 0.0501, 0.894], ["Ge", 0.9327, 0.5465, 0.7934], ["Ge", 0.4923, 0.6761, 0.619], ["O", 0.6477, 0.8032, 0.6055], ["O", 0.9203, 0.5317, 0.8287], ["O", 0.5057, 0.1782, 0.8721], ["Ge", 0.6954, 0.1545, 0.6211], ["O", 0.2861, 0.3556, 0.6507], ["O", 0.1811, 0.8529, 0.9625], ["O", 0.1949, 0.6981, 0.862], ["Ge", 0.0256, 0.5573, 0.6387], ["O", 0.4975, 0.6623, 0.6539], ["O", 0.6339, 0.1346, 0.7809], ["O", 0.5367, 0.0267, 0.6082], ["O", 0.106, 0.1194, 0.9133], ["Ge", 0.4042, 0.7689, 0.721], ["Ge", 0.8754, 0.7551, 0.703], ["Ge", 0.4934, 0.0524, 0.803], ["O", 0.8531, 0.4982, 0.6509], ["O", 0.8258, 0.7533, 0.7358], ["Ge", 0.9649, 0.9026, 0.8077], ["O", 0.1705, 0.8487, 0.7476], ["Si", 0.2998, 0.9729, 0.7309], ["O", 0.3886, 0.3858, 0.7449], ["O", 0.6138, 0.7982, 0.9643], ["O", 0.4521, 0.1794, 0.8144], ["O", 0.0142, 0.5609, 0.6042], ["Ge", 0.8376, 0.106, 0.6713], ["O", 0.0264, 0.0096, 0.6068], ["O", 0.4782, 0.0258, 0.9645], ["O", 0.7228, 0.6834, 0.6833], ["O", 0.5221, 0.6537, 0.9174], ["O", 0.37, 0.4739, 0.8431], ["O", 0.4239, 0.9346, 0.7279], ["O", 0.1952, 0.5042, 0.9175], ["O", 0.1419, 0.4748, 0.8264], ["Si", 0.1855, 0.8406, 0.7804], ["O", 0.8004, 0.9934, 0.9199], ["Ge", 0.0641, 0.3838, 0.8947], ["O", 0.7849, 0.1605, 0.9641], ["Ge", 0.6313, 0.7718, 0.6762], ["O", 0.682, 0.5192, 0.9148], ["O", 0.8312, 0.8421, 0.784], ["Ge", 0.5694, 0.5552, 0.8957], ["O", 0.3793, 0.6593, 0.7478], ["O", 0.1502, 0.3283, 0.6052], ["O", 0.9765, 0.4416, 0.875], ["O", 0.1645, 0.3332, 0.8769], ["O", 0.9049, 0.8694, 0.8862], ["Ge", 0.2402, 0.2318, 0.7324], ["Ge", 0.4026, 0.3517, 0.6283], ["O", 0.8427, 0.1727, 0.6053], ["Si", 0.8712, 0.0698, 0.838], ["O", 0.6514, 0.6376, 0.8662], ["Ge", 0.9739, 0.1684, 0.7344], ["O", 0.8549, 0.1258, 0.7064], ["O", 0.8719, 0.1344, 0.7635], ["O", 0.6017, 0.6215, 0.7668], ["O", 0.1204, 0.9255, 0.7954], ["O", 0.9717, 0.6682, 0.7019], ["O", 0.4201, 0.3982, 0.8902], ["O", 0.2166, 0.0474, 0.6524], ["O", 0.4668, 0.5017, 0.606], ["O", 0.067, 0.0751, 0.7388], ["Ge", 0.9358, 0.0319, 0.897], ["O", 0.2756, 0.2014, 0.8538], ["Ge", 0.1756, 0.0162, 0.6188], ["Si", 0.5091, 0.6574, 0.9495], ["O", 0.2501, 0.6849, 0.7011], ["O", 0.4564, 0.8876, 0.8816], ["O", 0.5276, 0.5249, 0.9623]]}, "definitions": "The barrier for holes is the channel's valence edge less the insulator's, and that for electrons is the insulator's conduction edge less the channel's. By our own rule, the glass's valence edge passes over one filled level for every 20 anions, which in oxides usually puts it 0.2 to 0.7 eV under the highest, and with nitrogen can put it further. Its conduction edge passes over up to as many empty levels that are spread over fewer than ten atoms.", "run_times": ["r²SCAN and HSE06 on the channel's crystal (4 atoms): 11 s on 16 vCPUs (Intel Xeon).", "melt, quench and vibrations of the glass with PET-MAD, 6 runs (120 atoms): 2,340 to 3,196 s each on 4 vCPUs (AMD EPYC).", "r²SCAN relaxation of the glass in the DFT code, 6 runs (120 atoms): 107 to 389 s each on 16 vCPUs (AMD EPYC, Intel Xeon).", "levels of the glass in the DFT code, once with HSE06 and twice with dielectric-dependent PBE0, 6 runs (120 atoms): 426 to 855 s each on 16 vCPUs (AMD EPYC, Intel Xeon).", "melt and quench of the insulator on the channel with PET-MAD, 10 runs (297 atoms): 1,102 to 2,751 s each on 16 vCPUs (AMD EPYC).", "r²SCAN relaxation of the stack in the DFT code, 10 runs (387 atoms): 268 to 694 s each on 16 vCPUs (AMD EPYC, Intel Xeon)."]}